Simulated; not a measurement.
{"formula": "BaTa8O14", "space_group": "Pbam", "property": "relaxed structure and formation energy", "method": {"name": "r²SCAN", "program": "dft", "known_error": "On oxides and halides in our tests, it missed measured formation enthalpies by 0.07 eV per atom and volumes by 1% on average. Its competing phases and elements may have used any of our builds. Put on one zero, their energies agreed within 0.13 meV per atom in nine of ten, but about one magnetic run in fifty ended in another state."}, "notes": ["A learned potential took the relaxation's first steps, and DFT finished it. No distortion of lower symmetry was looked for, except any that an order of spins or orbitals brings, so the crystal may be unstable against one.", "The values with spin–orbit coupling rest on a further run, with no atom moved. All the others leave it out.", "The hull is built from a list of measured and predicted phases of these elements, in the same method. Most of those were relaxed by a learned potential and then loosely by DFT, which in a few left the potential's cell as it was.", "In our tests the cohesive energies of 22 transition metals missed by 0.4 eV per atom on average, and a compound carries its elements' errors in proportion.", "A label such as Ta1 counts that element's sites, in the structure's order.", "The formation energy is relative to bcc Ba, bcc Ta and O₂ molecules.", "Our list of phases has no other structure of this formula, so none was compared."], "caution": "Some of these results are doubtful; see the notes after them.", "structure": {"cell": {"a": 9.378, "b": 10.259, "c": 5.953}, "sites": [["Ba", "2a", 0, 0, 0], ["Ta", "4g", 0.1182, 0.3363, 0], ["Ta", "4h", 0.118, 0.8369, 0.5], ["Ta", "8i", 0.1231, 0.5757, 0.2296], ["O", "2b", 0, 0, 0.5], ["O", "2d", 0, 0.5, 0.5], ["O", "4g", 0.2422, 0.1572, 0], ["O", "4h", 0.2294, 0.677, 0.5], ["O", "8i", 0.0062, 0.7541, 0.2486], ["O", "8i", 0.243, 0.9124, 0.2529]], "relaxed_in": "r²SCAN", "before_relaxation": {"source": "a guess, made by putting other elements into another crystal's structure, and relaxing or resizing it with learned potentials", "space_group": "Pbam", "cell": {"a": 9.366, "b": 10.253, "c": 5.954}, "sites": [["Ba", "2a", 0, 0, 0], ["Ta", "4g", 0.1187, 0.3365, 0], ["Ta", "4h", 0.1181, 0.8379, 0.5], ["Ta", "8i", 0.1233, 0.5763, 0.2299], ["O", "2b", 0, 0, 0.5], ["O", "2d", 0, 0.5, 0.5], ["O", "4g", 0.2417, 0.1567, 0], ["O", "4h", 0.229, 0.6766, 0.5], ["O", "8i", 0.0067, 0.7542, 0.248], ["O", "8i", 0.2435, 0.913, 0.2535]]}}, "values": {"formation_energy_eV_per_atom": -2.839, "energy_above_hull_meV_per_atom": 0, "cohesive_energy_eV_per_atom": 7.42, "band_gap_eV": 0.5, "gap_is_direct": true, "least_direct_gap_eV": 0.5, "density_g_per_cm3": 10.49, "volume_Å3_per_atom": 12.45, "magnetic_order": "none", "formation_energy_with_spin_orbit_eV_per_atom": -2.833, "band_gap_with_spin_orbit_eV": 0.43, "least_direct_gap_with_spin_orbit_eV": 0.43, "dimensions_of_bonding": 3, "is_polar": false, "nearest_neighbours_Å": {"Ta–O": 1.95, "Ba–O": 2.79}, "neighbours": {"Ba": "12 O at 2.79 to 2.98 Å [BaO₁₂ cuboctahedron]", "Ta1 and Ta3": "5 O at 2.04 to 2.17 Å and 4 Ta at 2.73 to 2.81 Å [TaO₅ square pyramid]", "Ta2": "6 O (1 at 1.95, 3 at 2.01 and 2 at 2.03 Å) [TaO₆ octahedron, angles 86 to 96°]", "O1": "2 Ta at 2.01 Å (180° apart) and 2 Ba at 2.98 Å", "O2": "4 Ta at 2.13 Å", "O3, O5 and O6": "3 Ta at 2.01 to 2.17 Å and 1 Ba at 2.79 to 2.93 Å", "O4": "3 Ta (1 at 1.95 and 2 at 2.16 Å)"}, "shortest_distances_of_other_pairs_Å": {"Ba–Ta": 3.59}, "lowest_mixture_of_other_formulas": [{"formula": "Ba2Ta15O32", "space_group": "R-3", "share_of_atoms": 0.852, "formation_energy_eV_per_atom": -3.014, "structure_is_from": "the Materials Project"}, {"formula": "BaTa2O6", "space_group": "Pbam", "share_of_atoms": 0.078, "formation_energy_eV_per_atom": -3.283, "structure_is_by_analogy": true}, {"formula": "Ta", "space_group": "P-42_1m", "share_of_atoms": 0.07, "formation_energy_eV_per_atom": -0.01, "lies_below_the_elements_reference": true, "structure_is_from": "the Materials Project"}], "energy_above_that_mixture_meV_per_atom": -13}, "notes_on_the_results": {"notes": ["With a gap as narrow as this crystal's, r²SCAN can put the wrong valley lowest, as it does in Ge.", "Through its 12 O, Ba shares faces with 6 Ta, edges with 6 Ta, and corners with 2 Ba and 4 Ta. Through its 5 O, Ta1 shares a face with 1 Ba, an edge with 1 Ba, and corners with 10 Ta (Ta–O–Ta 82 to 177°). Through its 6 O, Ta2 shares faces with 2 Ba, edges with 2 Ta, and corners with 7 Ta (Ta–O–Ta 134 to 180°). Through its 5 O, Ta3 shares edges with 1 Ba and 2 Ta, and corners with 1 Ba and 7 Ta (Ta–O–Ta 82 to 180°).", "The relaxed crystal is itself among the listed phases, one built by analogy with a form of BaNb₈O₁₄.", "No lower state came from starting with parallel or opposed spins.", "The band gap is direct, at Γ.", "In r²SCAN, a gap as narrow as this crystal's is often half the real one, or less."]}, "run_times": {"relaxation_and_ground_state": ["The learned potential PET-MAD, first guess at the structure, which DFT may not use (46 atoms): 10 s on 4 vCPUs (Intel Xeon).", "r²SCAN single point, 4 runs (46 atoms): from 12 s (24 k-points, spin-polarised, light settings) to 41 s (72 k-points) on 16 vCPUs, summing to 1.7 min.", "r²SCAN single point, 2 runs (46 atoms, 24 k-points): 36 s (light settings) and 37 s on 4 vCPUs (Intel Xeon).", "r²SCAN relaxation (46 atoms, 45 k-points, 7 steps): 35 s on 16 vCPUs (Intel Xeon).", "r²SCAN single point with band energies, 2 runs (46 atoms, 54 k-points): 34 s (bands at 14 k-points) and 82 s (bands at 68 k-points) on 16 vCPUs (Intel Xeon).", "r²SCAN+SOC single point with band energies (46 atoms, 24 k-points, bands at 14 k-points): 1.8 min on 16 vCPUs (Intel Xeon).", "Together these used 1.7 vCPU-hours."]}}